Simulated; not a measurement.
{"formula": "Sc2HfFe", "space_group": "Pnma", "property": "orbital make-up of the electronic states", "method": {"name": "r²SCAN, with Löwdin's projections of the states", "program": "our DFT code", "known_error": "In our tests on 61 crystals, our DFT code and VASP agreed within 0.05 eV on a centre and 1 point on a share nine times in ten, but another choice of orbitals often changes a share by 10 to 60% of itself, and typically moves a centre by 0.1 eV, or by 0.3 for an early metal's d and 0.7 for a metal's p."}, "notes": ["Our DFT code projects the states on free atoms' orbitals, made orthogonal by Löwdin's method, and our own script averages over energy, so counts and shares are approximate.", "A shell's centre is the mean energy of the middle 80% of its filled states, over all its element's atoms, and its marks are the means around their 10% and 90% points. Its count includes its share of the bonds, so a formally empty shell has one too.", "Energies are from the Fermi level, and states are counted down to −12 eV, or −17 for Sc 3d and Hf 5d. A shell may have gaps between its marks, so its centre is a mean and needn't be a level. Weight in a distant band can pull a mark far out, and the centre too.", "Densities of states are of both spins, and are converged to about 5%, except beside narrow peaks and in dips. Those at the Fermi level are averaged over about 0.1 eV, so beside a steep edge they take in its tail.", "The rest of the states lies in shells that aren't named, such as most elements' outer s, or in no orbital, as between the atoms. Most metals' empty p shells aren't projected on, so their neighbours' counts and shares take in part of that weight.", "The d shell of Sc is wide enough to take in part of the neighbours' states, so its weight in the filled states and at the Fermi level can be too high.", "These states are calculated without spin–orbit coupling, which would split Hf 5d.", "The remaining notes are on the crystal's structure and ground state.", "r²SCAN puts the magnetic metals Cr, Fe and Co too low in energy beside many of their compounds, so one that has been made can seem unstable, most of all where that element is among its competing phases.", "r²SCAN can give a metal moments that are too large, or that the real one lacks, and can choose the wrong order."], "structure": {"cell": {"a": 6.534, "b": 8.432, "c": 5.866}, "sites": [["Sc", "8d", 0.1813, 0.0589, 0.176], ["Hf", "4c", 0.0408, 0.25, 0.6151], ["Fe", "4c", 0.3924, 0.25, 0.4764]], "relaxed_in": "r²SCAN", "starting_structure": "a guess, made by putting other elements into a known structure and scaling its cell"}, "values": {"filled_shells": {"Sc 3d": {"electrons_per_atom": 1.8, "centre_eV": -1.44, "lower_mark_eV": -2.9, "upper_mark_eV": -0.3}, "Hf 5d": {"electrons_per_atom": 3.1, "centre_eV": -1.61, "lower_mark_eV": -3.0, "upper_mark_eV": -0.4}, "Fe 3d": {"electrons_per_atom": 7.0, "centre_eV": -1.89, "lower_mark_eV": -2.8, "upper_mark_eV": -0.8}}, "states_at_the_fermi_level_per_eV_per_atom": 0.74, "mean_states_per_eV_per_atom_in_ranges_from_the_fermi_level": {"−1.5 to 0 eV": 1.18, "−0.3 to 0 eV": 0.81, "0 to 0.3 eV": 0.93, "0 to 1.5 eV": 1.18}, "shares_at_the_fermi_level_percent": {"Sc 3d": 38, "Hf 5d": 28, "Fe 3d": 19, "the rest": 15}, "states_at_the_fermi_level_per_eV_per_atom_of_its_element": {"Sc 3d": 0.57, "Hf 5d": 0.82, "Fe 3d": 0.56}}, "ground_state": {"method": "r²SCAN", "program": "our DFT code", "energy_above_hull_meV_per_atom": 162, "magnetic_order": "antiferromagnetic"}, "notes_on_the_results": {"notes": ["Within 1.5 eV of the Fermi level the density of states, per eV and atom and averaged over about 0.1 eV, is highest (1.88) at −1.15 eV. It stays above half of that from −1.48 to −0.43 eV. Within 1.5 eV of the Fermi level it is lowest (0.72) at −0.05 eV."]}, "run_times": {"this_property": ["Our DFT code, r²SCAN single point with density of states (16 atoms, 180 k-points, 880-point k-mesh for the density of states, spin-polarised): 7.3 min on 16 vCPUs (Intel Xeon)."]}}